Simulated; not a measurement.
{"formula": "NaDy(SO4)2·H2O", "space_group": "P3_121", "property": "second-order optical susceptibility", "method": {"name": "r²SCAN perturbation theory to third order, for the electrons at low frequency with the ions held", "program": "Our DFT code, with our own scripts for the figures over directions", "known_error": "In our tests on 17 crystals with gaps over 1.5 eV in r²SCAN, a main entry was typically 15% from the one measured with infrared light and at worst 3 times it, in NaNO₂, and small entries were far rougher."}, "notes": ["The response has local fields but no excitons, and keeps r²SCAN's own gap, which is about 6.7 eV on its k-mesh, though a mesh can miss the band edges.", "d is half of χ⁽²⁾, in Voigt's notation with x along a and z along c. Symmetry, and Kleinman's at low frequency, gives the entries that aren't listed, and all change sign in the inverted crystal.", "A powder's d is Kurtz and Perry's root mean square over orientations, which ignores phase matching. The largest d is a size, without its sign.", "Miller's ratio is the powder's d over the cube of the mean linear susceptibility.", "The groups that contain hydrogen are held in one orientation here. In a real crystal such groups often turn or are disordered, which can average their share of the effect away.", "The tests that give the known error had no compound of Dy.", "The remaining notes are on the crystal's structure and ground state.", "Dy is calculated as trivalent, with its 4f electrons held in the core, so their moment and levels are left out. Its PAW file is pslibrary's, regenerated with an added f projector that was set by agreement with VASP.", "The gap in r²SCAN is usually too narrow, but the 4f levels that are left out, above all Pr's and Tb's, can really lie inside a wide gap, and make the real one narrower still."], "caution": "Some of these results are doubtful; see the notes after them.", "structure": {"cell": {"a": 6.827, "c": 12.661}, "sites": [["Na", "3a", 0.4739, 0, "1/3"], ["Dy", "3b", 0.4374, 0, "5/6"], ["H", "6c", 0.0406, 0.9503, 0.5442], ["S", "6c", 0.0142, 0.4572, 0.4069], ["O", "3b", 0.089, 0, "5/6"], ["O", "6c", 0.1254, 0.3839, -0.0043], ["O", "6c", 0.1331, 0.6496, 0.3332], ["O", "6c", 0.1284, 0.6214, 0.8508], ["O", "6c", 0.1736, 0.4148, 0.4677]], "relaxed_in": "r²SCAN", "starting_structure": "a calculated one from the Materials Project"}, "values": {"powder_d_pm_per_V": 0.01, "largest_d_with_pump_and_harmonic_polarised_alike_pm_per_V": 0.01, "light_polarised_for_that_d": "along a", "d_pm_per_V": {"d11": 0.01}, "refractive_indices_for_light_polarised": {"across c": 1.581, "along c": 1.636}, "miller_ratio_pm_per_V": 0.002}, "ground_state": {"method": "r²SCAN", "program": "our DFT code", "energy_above_hull_meV_per_atom": 0, "magnetic_order_without_4f_moments": "none"}, "notes_on_the_results": {"notes": ["A vibration at Γ is imaginary, at 138i cm⁻¹, so in r²SCAN the crystal would distort, unless zero-point motion or heat holds it. The values are for the structure as it stands."]}, "run_times": {"this_property": ["Our DFT code, r²SCAN DFPT Raman tensors and χ⁽²⁾ with their ground state (45 atoms, 18 k-points): 48 min on 16 vCPUs (Intel Xeon)."]}}